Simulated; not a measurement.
{"series": "Reduction of V(V) with 5 × fluoride, at a net charge of q, to V(IV), with a proton for each electron", "what_changes": "the net charge q, by protons", "about": "These values are gathered from the members' own records, and the series may have further members that aren't given here. A pair of members is compared in the methods that have both. The methods disagree on it if two put it in opposite orders, each by more than any stated margin, and it's otherwise too close to tell if one is within that margin. Signs are counted likewise. A percentage is null where the mean size is within the margin. Agreement between methods doesn't show that they're right.", "quantities": [{"quantity": "standard potential against the hydrogen electrode, in V, with no outer waters", "methods_and_checks": ["Single points in def2-TZVPD and SMD water, with any CCSD(T) in a local approximation (DLPNO) and near its basis limit, on B3LYP-D4's structures and vibrations of the lowest forms that a learned potential proposed, at 25 °C. Each species' form was chosen by ωB97M-V, allowing for outer waters, and so needn't be its lowest without them, or in another method. Against 76 potentials that were measured, or follow from measured constants, ωB97M-V's values with no outer waters were 0.47 V off on average (83% of their mean size), with a mean error of +0.43. The other methods' average misses were: PBE0-D3(BJ) 0.36, r²SCAN-D4 0.27, LC-ωPBE-D3(BJ) 0.44, CCSD(T) 0.29 (on 12). Between like-charged cases that differ only in the ion or the ligand, the 104 changes were off by 29% of their measured mean size, and 99% of the 83 of 0.2 V or more had the right sign. Within one oxidation state, the 46 changes were off by 18% of their measured mean size, and 100% of the 35 of 0.2 V or more had the right sign. The check of ωB97M-V, whose marks were 0.3 V, 50% and 85%, was missed."], "members": [{"member": "q = −1", "note": "[VF₅(OH)]⁻ + H⁺ + e⁻ ⇌ [VF₅(H₂O)]⁻.", "ωB97M-V": 2.12, "PBE0-D3(BJ)": 1.84, "r²SCAN-D4": 1.04, "LC-ωPBE-D3(BJ)": 2.12}, {"member": "q = −2", "note": "[VOF₅]²⁻ + H⁺ + e⁻ ⇌ [VF₅(OH)]²⁻.", "ωB97M-V": 1.1, "PBE0-D3(BJ)": 0.96, "r²SCAN-D4": 0.35, "LC-ωPBE-D3(BJ)": 1.05}], "agreement": {"margin": 0.05, "all methods": {"on_each_member's_sign": {"agree": 2, "disagree": 0}, "on_each_pair's_order": {"agree": 1, "disagree": 0}}, "PBE0-D3(BJ) against ωB97M-V": {"on_each_member's_sign": {"agree": 2, "disagree": 0}, "on_each_pair's_order": {"agree": 1, "disagree": 0}, "mean_difference": -0.21, "mean_absolute_difference_as_percent_of_the_mean_size": 13.0, "mean_absolute_difference_in_changes_between_members_as_percent_of_their_mean_size": 13.7}, "r²SCAN-D4 against ωB97M-V": {"on_each_member's_sign": {"agree": 2, "disagree": 0}, "on_each_pair's_order": {"agree": 1, "disagree": 0}, "mean_difference": -0.915, "mean_absolute_difference_as_percent_of_the_mean_size": 56.8, "mean_absolute_difference_in_changes_between_members_as_percent_of_their_mean_size": 32.4}, "LC-ωPBE-D3(BJ) against ωB97M-V": {"on_each_member's_sign": {"agree": 2, "disagree": 0}, "on_each_pair's_order": {"agree": 1, "disagree": 0}, "mean_difference": -0.025, "mean_absolute_difference_as_percent_of_the_mean_size": 1.6, "mean_absolute_difference_in_changes_between_members_as_percent_of_their_mean_size": 4.9}}}]}